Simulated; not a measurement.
{"formula": "YPdCu", "space_group": "P-6m2", "property": "Bader charges", "method": {"name": "r²SCAN, with Bader's analysis of the density", "program": "our DFT code", "known_error": "In our tests on over 100 crystals, our DFT code's and VASP's mean charges of an element differed by 0.01 e in the median, and by about 0.3 e at most, in perchlorates, where our DFT code's match a calculation with all the electrons."}, "notes": ["A Bader charge is not an oxidation state: in a salt it's usually smaller, and in an alloy it also counts how the atoms share the space.", "Our own script averages the atoms' charges, and gives any maximum of the density on a bond between two like atoms of a non-metal or metalloid to those atoms.", "Electrons between the atoms, as in an electride, count as an atom's unless the density has a maximum there."], "values": {"mean_charges_e": {"Y": 1.76, "Pd": -1.23, "Cu": -0.53}, "mean_basin_volumes_Å3": {"Y": 15.5, "Pd": 24.1, "Cu": 18.0}}, "structure": {"cell": {"a": 4.314, "c": 3.571}, "sites": [["Y", "1a", 0, 0, 0], ["Pd", "1d", "1/3", "2/3", 0.5], ["Cu", "1f", "2/3", "1/3", 0.5]], "relaxed_in": "r²SCAN", "starting_structure": "a calculated one from the Alexandria database"}, "ground_state": {"method": "r²SCAN", "program": "our DFT code", "energy_above_hull_meV_per_atom": 70, "magnetic_order": "none"}, "run_times": {"this_property": ["Our DFT code, r²SCAN single point with Bader charges (3 atoms, 4,864 k-points): 32 s on 4 vCPUs (Intel Xeon)."]}}